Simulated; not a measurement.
{"formula": "GaN", "space_group": "F-43m", "property": "relaxed structure and ground state", "method": {"name": "PBEsol", "program": "dft", "in_general": "The crystal is relaxed with density functional theory in a plane-wave PAW code, using PBEsol, a GGA functional, with spin. DFT starts from a learned potential's guess (PET-MAD or PET-OMat) where that lies near the starting structure, and from the starting structure too where the guess goes far. A few collinear magnetic orders are tried wherever a moment survives, and the relaxation keeps the starting symmetry unless such an order lowers it. All this is at 0 K, for perfectly ordered crystals, without zero-point energy, spin–orbit coupling, a Hubbard U or long-range dispersion forces."}, "structure": {"cell": {"a": 4.498}, "sites": [["Ga", "4a", 0, 0, 0], ["N", "4c", 0.25, 0.25, 0.25]], "relaxed_in": "PBEsol", "starting_structure": "a calculated one from the Open Quantum Materials Database", "before_relaxation": {"space_group": "F-43m", "cell": {"a": 4.516}, "sites": [["Ga", "4a", 0, 0, 0], ["N", "4c", 0.25, 0.25, 0.25]]}}, "values": {"volume_Å3_per_atom": 11.37, "density_g_per_cm3": 6.11, "formation_energy_eV_per_atom": -0.581, "band_gap_eV": 1.7, "least_direct_gap_eV": 1.7, "magnetic_order": "none"}, "notes_on_the_results": {"notes": ["Relaxed GaN: space group F-43m, 2 atoms in the primitive cell, 11.37 Å³ per atom, 6.11 g/cm³", "Neighbours: Ga has 4 N at 1.95 Å [GaN₄ tetrahedron]. N has 4 Ga at 1.95 Å. The shortest Ga–Ga distance is 3.18 Å.", "Formation energy: −0.581 eV per atom, from α-Ga (space group Cmce) and N₂ molecules.", "Magnetism: no moments survive from a start with parallel spins.", "Band gap (PBEsol): 1.70 eV, direct, at Γ."]}, "run_times": {"this_calculation": ["PBEsol single point, 2 runs (2 atoms): 2 s (7×7×7 k-mesh, spin-polarised) and 2 s (12×12×12 k-mesh) on 4 vCPUs (AMD EPYC).", "PBEsol relaxation (2 atoms, 7×7×7 k-mesh, 2 steps): 2 s on 4 vCPUs (AMD EPYC).", "PBEsol single point with band energies, 2 runs (2 atoms, 7×7×7 k-mesh): 1 s (bands at 2 k-points) and 2 s (bands at 96 k-points) on 4 vCPUs (AMD EPYC).", "Together these used 36 vCPU-seconds."]}}